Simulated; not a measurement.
{"formula": "YNiSb", "space_group": "F-43m", "property": "point defect", "of": {"defect": "Se on Sb's site"}, "method": {"name": "r²SCAN supercell at one k-point, searched from several starting structures in PBEsol, corrected for its size, and set against HSE06's band edges", "program": "VASP 6.6.1, with our DFT code for the band edges and the permittivity, and pydefect 0.10.1 for the correction"}, "notes": ["Charges from +1 to −1 were calculated, in a supercell of 48 atoms whose images lie 11.0 Å apart. There, at one mean-value k-point, away from Γ, VASP relaxed ten defect structures with PBEsol, and then, with r²SCAN, the best at each charge that the defect held. A relaxation stops, often at its first step in the second functional, once it is predicted to gain under 4 meV more in the first or 8 meV in the second, and that gain is counted. One that runs out of steps may have up to 50 meV left. The size correction (after Kumagai and Oba) uses a static permittivity of 19.7.", "Only the nearest neighbours are listed, so longer bonds may be left out."], "caution": "Some of these results are doubtful; see the notes after them.", "structure": {"cell": {"a": 6.33}, "sites": [["Y", "4a", 0, 0, 0], ["Ni", "4c", 0.25, 0.25, 0.25], ["Sb", "4b", 0.5, 0.5, 0.5]], "relaxed_in": "r²SCAN", "starting_structure": "a measured one from the Crystallography Open Database"}, "values": {"host_band_gap_eV": 0.44, "stable_charges": [1, 0], "transition_levels": [{"charges": "+1/0", "above_valence_band_eV": 0.41, "below_conduction_band_eV": 0.03, "kind": "shallow donor"}], "formation_energy_with_fermi_level_at_valence_band_top_eV": {"+1": 1.14, "0": 1.56}, "formation_energy_with_fermi_level_in_mid_gap_eV": 1.36, "growth_for_these_energies": {"favours_the_defect": "most", "chemical_potentials_from_elements_at_0_K_eV": {"Se": -2.69, "Sb": -1.43}, "in_equilibrium_with": ["solid YNi₅ from the Materials Project", "solid Y₅Se₆ from Alexandria", "solid Y₃Se₄ (structure by analogy)"]}}, "ground_state": {"method": "r²SCAN", "program": "our DFT code", "energy_above_hull_meV_per_atom": 0, "magnetic_order": "none"}, "notes_on_the_results": {"notes": ["Aligned by the mean electrostatic potential, HSE06's valence-band top lies 0.12 eV below r²SCAN's, and its conduction-band bottom 0.06 eV below r²SCAN's, whose gap is 0.38 eV with the supercell's settings. These values leave out spin–orbit coupling, which narrows the ground state's gap by 0.04 eV. Unless it is said below, a deep level stays put while those edges move, so its depth changes by that edge's shift.", "The level (+1/0) is shallow: no deeper state of its electron was found by a search that began in PBEsol, and a hydrogen-like model with a calculated band mass of 0.76 free-electron masses binds it by roughly 0.027 eV.", "At a charge of +1, it has 4 Ni at 2.77 to 2.81 Å and 6 Y at 3.14 Å, where Sb had 4 Ni at 2.74 Å and 6 Y at 3.17 Å.", "This method can miss carriers that trap themselves on low-spin Co in its oxides, so it may miss one on Ni here, and a shallow level may in truth be deep. At a charge of −1 the extra electrons spread widely from each of the search's usual starting structures that settled in PBEsol, whose conduction band lies too low. So four distorted starting structures were relaxed again at a k-point where that band lies 0.52 eV higher. None gave a settled structure with those electrons localised in the gap. A DX centre isn't ruled out.", "The remaining notes are on the crystal's structure and ground state.", "Without spin–orbit coupling, a narrow gap in r²SCAN of a compound of Sb, Te, Hg or Tl can be too wide as well as too narrow."], "on_the_method": {"known_error": "Twenty donors' levels were 0.15 eV from measured ones on average, but the seven deeper than 0.1 eV were 0.4 off and the worst 1.4; formation energies were 0.5 eV off for Schottky and Frenkel pairs, nearly all in halides, and a like calculation of neutral oxygen vacancies was 0.8 eV off."}}, "run_times": {"this_property": ["Our DFT code, r²SCAN single point (3 atoms, 5×5×5 k-mesh): 6 s on 4 vCPUs (AMD EPYC).", "Our DFT code, HSE06 single point with band energies (3 atoms, 6×6×6 k-mesh, bands at 1 k-point): 15 s on 16 vCPUs (AMD EPYC).", "Our DFT code, r²SCAN single point with band energies (3 atoms, 7×7×7 k-mesh, bands at 4 k-points): 5 s on 4 vCPUs (AMD EPYC).", "Our DFT code, r²SCAN DFPT Γ-point phonons, permittivity and Born charges with their ground state (3 atoms, 7×7×7 k-mesh, further k-points of its own for the field's response): 22 s on 4 vCPUs (AMD EPYC).", "pydefect, finite-size charge corrections, 9 runs: 2 to 3 s each on 4 vCPUs (AMD EPYC), summing to 20 s.", "Its runs, timed or not, include those on the perfect crystal, and any on an element, but not those behind its hull of competing phases."]}}